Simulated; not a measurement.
{"material": "Nb₃Ga on Ge(110)", "family": "metallic compounds on silicon and germanium", "design": {"semiconductor": "Ge", "face": "(110)", "contact": "Nb3Ga"}, "name": "Nb₃Ga on Ge(110)", "semiconductor": "Ge", "semiconductor_face": "(110)", "contact": "Nb3Ga", "contact_structure": "relaxed from COD 1522559", "contact_space_group": "Pm-3n", "spin": "none, so any magnetic order is left out", "terminating_element": null, "segregated_element": null, "method": "Periodic cells of alternating semiconductor and contact, each with two interfaces and its own orientation of the contact, which takes the strain. The learned potential PET-MAD chose each cell's endings and arrangement. Our DFT code then relaxed all but the semiconductor's middle in r²SCAN (PAW, 480 eV). A barrier joins r²SCAN's Fermi level to the bulk's HSE06 band edges through the electrostatic potential in that middle, with spin–orbit coupling in the valence edge. It and the interface energy are means of the cell's two interfaces. The interface energy is against the bulk semiconductor and the strained contact, whose strain energy is the learned potential's, at the chemical potentials given, which are in the middle of any range that is left free, and against the pure element for any added atoms. That with no reservoir has each cell at the potentials that favour it least, of those that the two crystals allow. A relaxation has settled once its forces are under 0.12 eV/Å and the next step promises under 0.03 eV, or once they are under 0.35 eV/Å and two steps have gained under 0.03 eV.", "check_against_measurements": {"summary": "This method failed its comparison with measurements on such contacts. Against published barriers of 12 compound contacts on Si and Ge, half of them sputtered nitrides and most with one reading, it was 0.30 eV off (root mean square). The difference between two contacts was 0.36 eV off, which is worse than the 0.26 eV of predicting none, and had the right sign in only 7 of 18 pairs that differ by 0.2 eV or more. Three of the nitrides, including the worst miss, had an amorphous layer at the interface, which the calculation lacks, but it fails without them too. SiGe and interface energies are unchecked. So these values are this method's, and aren't known to be a real contact's.", "properties": {}}, "known_limit": "In the comparison with measurements, six of the seven contacts on Ge whose electron barriers were calculated under 0.35 eV measure 0.49 to 0.60 eV. So a low calculated electron barrier on Ge, or a high one for holes, is probably not a real contact's.", "notes": ["with one cell, the barrier is that of the arrangement found, and another search could give a different one", "every interface is clean and at 0 K; the search lets the outer 3 to 4 Å of each crystal mix, which for a reactive metal can take up most or all of the contact, as that may be only 11 Å thick", "the search is short and can miss the lowest arrangement, and the barriers have no image lowering or band bending", "the k-mesh is shifted to leave out the zone's centre, so states at a band's very edge aren't sampled; a negative barrier means that the Fermi level lies in the band, and its size is rough", "VASP supplied the band edges' small steps from the k-mesh to the true extrema, and the spin–orbit shift"], "electron_barrier_eV": 0.49, "hole_barrier_eV": 0.17, "hse06_band_gap_eV": 0.65, "interface_energy_J_per_m2": 0.45, "interface_energy_with_no_reservoir_J_per_m2": 0.52, "values_are": "means over the cells", "cells_without_a_result": 0, "barrier_standard_error_eV": 0.14, "barrier_standard_error_is": "from the 0.14 eV by which such a contact's cells usually scatter", "chemical_potentials_against_the_elements_eV": {"Ge": 0.0, "Nb": -0.16, "Ga": -0.47}, "cells": [{"contact_face": "(110)", "contact_strains_percent": [-4.8, -4.8], "area_angstrom2": 68.3, "formula": "Ga14Ge75Nb46", "electron_barrier_eV": 0.49, "hole_barrier_eV": 0.17, "interface_energy_J_per_m2": 0.45, "k_mesh": [4, 4, 1], "largest_force_eV_per_angstrom": 0.131, "relaxation_settled": true, "thickest_mixed_layer_angstrom": 1.4, "contact_atoms": 60, "contact_atoms_over_3.6_angstrom_from_the_semiconductors": 33, "structure_from_the_learned_potential": {"lattice_angstrom": [[4.013, 5.676, 0.0], [-8.027, 5.676, 0.0], [1.886, 1.409, 39.064]], "species": ["Nb", "Nb", "Nb", "Nb", "Ga", "Ga", "Ga", "Ga", "Nb", "Nb", "Nb", "Ge", "Nb", "Nb", "Ge", "Nb", "Ge", "Ge", "Ge", "Ge", "Ge", "Ge", "Ge", "Ge", "Ge", "Ge", "Ge", "Ge", "Ge", "Ge", "Ge", "Ge", "Ge", "Ge", "Ge", "Ge", "Ge", "Ge", "Ge", "Ge", "Ge", "Ge", "Ge", "Ge", "Ge", "Ge", "Ge", "Ge", "Ge", "Ge", "Ge", "Ge", "Ge", "Ge", "Ge", "Ge", "Ge", "Ge", "Ge", "Ge", "Ge", "Ge", "Ge", "Ge", "Ge", "Ge", "Ge", "Ge", "Ge", "Ge", "Ge", "Ge", "Ge", "Ge", "Ge", "Ge", "Ge", "Ge", "Ge", "Ge", "Ge", "Ge", "Ge", "Ge", "Ge", "Ge", "Ge", "Nb", "Nb", "Nb", "Nb", "Ga", "Ga", "Ge", "Ge", "Nb", "Nb", "Nb", "Nb", "Nb", "Nb", "Nb", "Nb", "Nb", "Nb", "Nb", "Nb", "Ga", "Ga", "Ga", "Ga", "Nb", "Nb", "Nb", "Nb", "Nb", "Nb", "Nb", "Nb", "Nb", "Nb", "Nb", "Nb", "Ga", "Ga", "Ga", "Ga", "Nb", "Nb", "Nb", "Nb", "Nb", "Nb", "Nb", "Nb"], "cartesian_positions_angstrom": [[-0.346, 3.121, -15.061], [-7.385, 5.833, -15.042], [-4.332, 5.93, -14.968], [-3.32, 2.96, -14.905], [-5.773, 8.056, -14.18], [-1.825, 5.299, -14.144], [-1.8, 9.438, -14.146], [2.05, 6.399, -14.04], [0.523, 4.446, -12.844], [-4.274, 10.146, -12.842], [-3.444, 7.332, -12.854], [0.187, 1.65, -12.865], [-0.361, 7.217, -12.76], [-3.678, 4.508, -12.33], [-1.827, 2.814, -12.193], [-5.882, 5.907, -12.1], [-1.976, 9.05, -11.612], [-5.753, 8.58, -11.508], [0.057, 5.54, -10.37], [3.902, 5.527, -10.239], [-1.932, 7.053, -10.076], [-2.033, 1.414, -10.076], [-3.978, 5.684, -10.005], [-6.093, 6.977, -9.631], [-0.049, 4.344, -8.139], [-3.966, 9.951, -8.083], [-1.965, 8.502, -8.053], [-2.005, 2.826, -8.05], [-3.992, 4.242, -7.995], [1.98, 2.983, -7.888], [-2.007, 7.095, -6.02], [-6.02, 7.095, -6.02], [2.007, 7.095, -6.02], [-4.013, 5.676, -6.02], [-8.027, 5.676, -6.02], [0.0, 5.676, -6.02], [-4.013, 4.257, -4.013], [-4.013, 9.932, -4.013], [0.0, 4.257, -4.013], [-2.007, 8.514, -4.013], [-6.02, 8.514, -4.013], [-2.007, 2.838, -4.013], [-2.007, 7.095, -2.007], [-6.02, 7.095, -2.007], [2.007, 7.095, -2.007], [-4.013, 5.676, -2.007], [-8.027, 5.676, -2.007], [0.0, 5.676, -2.007], [-4.013, 4.257, 0.0], [-4.013, 9.932, 0.0], [0.0, 4.257, 0.0], [-2.007, 8.514, 0.0], [-6.02, 8.514, 0.0], [-2.007, 2.838, 0.0], [-2.007, 7.095, 2.007], [-6.02, 7.095, 2.007], [2.007, 7.095, 2.007], [-4.013, 5.676, 2.007], [-8.027, 5.676, 2.007], [0.0, 5.676, 2.007], [-4.013, 4.257, 4.013], [-4.013, 9.932, 4.013], [0.0, 4.257, 4.013], [-2.007, 8.514, 4.013], [-6.02, 8.514, 4.013], [-2.007, 2.838, 4.013], [-2.007, 7.095, 6.02], [-6.02, 7.095, 6.02], [2.007, 7.095, 6.02], [-4.013, 5.676, 6.02], [-8.027, 5.676, 6.02], [0.0, 5.676, 6.02], [-2.034, 8.55, 7.967], [0.059, 4.184, 7.988], [-5.968, 8.468, 8.057], [-2.018, 2.853, 8.054], [-4.037, 9.988, 8.074], [-4.041, 4.289, 8.094], [-2.07, 6.825, 9.73], [0.079, 5.669, 9.956], [-6.03, 7.078, 10.099], [-1.986, 1.559, 10.154], [3.97, 5.596, 10.211], [-4.08, 5.511, 10.274], [-1.856, 8.613, 11.259], [-5.713, 8.65, 12.083], [0.032, 4.42, 12.116], [-0.455, 1.612, 12.409], [0.554, 7.419, 12.48], [-3.427, 10.205, 12.592], [-4.441, 4.413, 12.698], [2.104, 5.287, 13.623], [-5.958, 6.54, 13.658], [-2.025, 3.718, 13.666], [-1.96, 8.007, 13.781], [-0.422, 5.906, 14.481], [0.531, 3.0, 14.501], [-4.465, 8.749, 14.576], [-3.459, 5.859, 14.64], [0.053, 0.218, 15.476], [-1.964, 1.635, 15.485], [-5.973, 4.479, 15.533], [-3.977, 3.032, 15.551], [-1.459, 4.444, 16.368], [-5.488, 7.304, 16.395], [1.549, 4.474, 16.349], [-2.472, 7.292, 16.444], [0.047, 2.341, 17.382], [-3.97, 5.165, 17.42], [0.041, 6.573, 17.384], [-3.978, 9.434, 17.393], [-2.454, 3.049, 18.381], [-6.474, 5.898, 18.392], [2.54, 5.87, 18.386], [-1.47, 8.712, 18.4], [0.04, 4.457, 19.305], [-3.971, 7.298, 19.319], [2.046, 3.041, 19.31], [-1.964, 5.875, 19.309], [0.533, 7.292, 20.23], [-3.473, 10.125, 20.229], [-0.448, 1.641, 20.239], [-4.457, 4.477, 20.239], [2.037, 5.168, 21.213], [-1.961, 8.008, 21.234], [-1.958, 3.757, 21.23], [-5.972, 6.587, 21.224], [-0.474, 5.883, 22.228], [-4.47, 8.721, 22.206], [0.53, 3.017, 22.255], [-3.458, 5.877, 22.23], [-1.985, 1.622, 23.124], [-5.958, 4.469, 23.13], [0.034, 0.187, 23.116], [-3.959, 3.066, 23.122]]}, "structure_relaxed_in_r2scan": {"lattice_angstrom": [[4.013, 5.676, 0.0], [-8.027, 5.676, 0.0], [2.002, 1.375, 39.076]], "species": ["Nb", "Nb", "Nb", "Nb", "Ga", "Ga", "Ga", "Ga", "Nb", "Nb", "Nb", "Ge", "Nb", "Nb", "Ge", "Nb", "Ge", "Ge", "Ge", "Ge", "Ge", "Ge", "Ge", "Ge", "Ge", "Ge", "Ge", "Ge", "Ge", "Ge", "Ge", "Ge", "Ge", "Ge", "Ge", "Ge", "Ge", "Ge", "Ge", "Ge", "Ge", "Ge", "Ge", "Ge", "Ge", "Ge", "Ge", "Ge", "Ge", "Ge", "Ge", "Ge", "Ge", "Ge", "Ge", "Ge", "Ge", "Ge", "Ge", "Ge", "Ge", "Ge", "Ge", "Ge", "Ge", "Ge", "Ge", "Ge", "Ge", "Ge", "Ge", "Ge", "Ge", "Ge", "Ge", "Ge", "Ge", "Ge", "Ge", "Ge", "Ge", "Ge", "Ge", "Ge", "Ge", "Ge", "Ge", "Nb", "Nb", "Nb", "Nb", "Ga", "Ga", "Ge", "Ge", "Nb", "Nb", "Nb", "Nb", "Nb", "Nb", "Nb", "Nb", "Nb", "Nb", "Nb", "Nb", "Ga", "Ga", "Ga", "Ga", "Nb", "Nb", "Nb", "Nb", "Nb", "Nb", "Nb", "Nb", "Nb", "Nb", "Nb", "Nb", "Ga", "Ga", "Ga", "Ga", "Nb", "Nb", "Nb", "Nb", "Nb", "Nb", "Nb", "Nb"], "cartesian_positions_angstrom": [[-0.497, 3.091, -15.086], [-7.504, 5.878, -15.022], [-4.472, 5.973, -15.03], [-3.453, 2.986, -15.016], [-5.916, 8.1, -14.161], [-1.939, 5.318, -14.162], [-1.91, 9.465, -14.117], [1.935, 6.415, -14.052], [0.395, 4.454, -12.867], [-4.36, 10.182, -12.773], [-3.567, 7.374, -12.897], [0.0, 1.688, -12.82], [-0.459, 7.214, -12.803], [-3.737, 4.431, -12.451], [-1.883, 2.858, -11.762], [-5.963, 5.95, -12.12], [-2.031, 9.054, -11.574], [-5.886, 8.574, -11.499], [0.074, 5.523, -10.376], [3.96, 5.482, -10.148], [-1.926, 7.042, -10.063], [-1.992, 1.301, -9.89], [-3.97, 5.645, -10.086], [-6.067, 6.922, -9.624], [-0.048, 4.338, -8.123], [-3.961, 9.908, -8.04], [-1.959, 8.5, -8.035], [-1.997, 2.839, -7.999], [-3.986, 4.258, -8.027], [1.981, 2.948, -7.912], [-2.007, 7.095, -6.02], [-6.02, 7.095, -6.02], [2.007, 7.095, -6.02], [-4.013, 5.676, -6.02], [-8.027, 5.676, -6.02], [0.0, 5.676, -6.02], [-4.013, 4.257, -4.013], [-4.013, 9.932, -4.013], [0.0, 4.257, -4.013], [-2.007, 8.514, -4.013], [-6.02, 8.514, -4.013], [-2.007, 2.838, -4.013], [-2.007, 7.095, -2.007], [-6.02, 7.095, -2.007], [2.007, 7.095, -2.007], [-4.013, 5.676, -2.007], [-8.027, 5.676, -2.007], [0.0, 5.676, -2.007], [-4.013, 4.257, 0.0], [-4.013, 9.932, 0.0], [0.0, 4.257, 0.0], [-2.007, 8.514, 0.0], [-6.02, 8.514, 0.0], [-2.007, 2.838, 0.0], [-2.007, 7.095, 2.007], [-6.02, 7.095, 2.007], [2.007, 7.095, 2.007], [-4.013, 5.676, 2.007], [-8.027, 5.676, 2.007], [0.0, 5.676, 2.007], [-4.013, 4.257, 4.013], [-4.013, 9.932, 4.013], [0.0, 4.257, 4.013], [-2.007, 8.514, 4.013], [-6.02, 8.514, 4.013], [-2.007, 2.838, 4.013], [-2.007, 7.095, 6.02], [-6.02, 7.095, 6.02], [2.007, 7.095, 6.02], [-4.013, 5.676, 6.02], [-8.027, 5.676, 6.02], [0.0, 5.676, 6.02], [-1.991, 8.522, 7.976], [0.028, 4.174, 7.956], [-5.991, 8.488, 8.042], [-2.042, 2.85, 8.038], [-4.009, 9.944, 8.037], [-4.033, 4.31, 8.088], [-2.051, 6.8, 9.756], [0.095, 5.633, 9.92], [-6.051, 7.105, 10.082], [-1.965, 1.501, 10.082], [3.984, 5.549, 10.158], [-4.107, 5.52, 10.275], [-1.906, 8.64, 11.224], [-5.735, 8.654, 12.08], [0.042, 4.445, 12.09], [-0.384, 1.604, 12.29], [0.485, 7.425, 12.346], [-3.454, 10.194, 12.571], [-4.43, 4.384, 12.704], [2.118, 5.34, 13.551], [-5.966, 6.508, 13.617], [-2.037, 3.671, 13.604], [-1.984, 7.999, 13.732], [-0.431, 5.876, 14.445], [0.538, 3.014, 14.476], [-4.489, 8.738, 14.583], [-3.474, 5.821, 14.63], [0.052, 0.215, 15.449], [-1.941, 1.641, 15.444], [-5.993, 4.438, 15.505], [-3.993, 2.986, 15.484], [-1.494, 4.434, 16.314], [-5.506, 7.268, 16.34], [1.562, 4.475, 16.268], [-2.46, 7.284, 16.37], [0.028, 2.342, 17.34], [-4.0, 5.146, 17.406], [0.054, 6.557, 17.348], [-3.97, 9.416, 17.38], [-2.463, 3.048, 18.381], [-6.505, 5.912, 18.408], [2.538, 5.831, 18.382], [-1.471, 8.66, 18.403], [0.024, 4.435, 19.334], [-3.972, 7.292, 19.391], [2.028, 3.03, 19.196], [-1.957, 5.881, 19.218], [0.521, 7.26, 20.187], [-3.477, 10.092, 20.189], [-0.453, 1.64, 20.179], [-4.466, 4.496, 20.204], [2.022, 5.14, 21.182], [-1.957, 8.023, 21.233], [-1.971, 3.737, 21.197], [-5.99, 6.579, 21.23], [-0.484, 5.896, 22.211], [-4.468, 8.734, 22.22], [0.504, 2.979, 22.267], [-3.453, 5.859, 22.232], [-1.996, 1.585, 23.132], [-5.938, 4.501, 23.221], [-0.014, 0.145, 23.065], [-3.94, 3.061, 23.099]]}}], "notes_on_the_results": {"notes": ["the search could add or remove atoms at the chemical potentials given, as if from a reservoir, and the interface energy includes what that gained; had the two crystals been their only source, with pure elements left over, the same cells would give 0.52 J/m², or less if those elements reacted in turn"]}, "run_times": ["structure search with the learned potential PET-MAD (135 atoms): 758 s on 16 vCPUs (Intel Xeon).", "r²SCAN relaxation in our DFT code (135 atoms): 807 s on 16 vCPUs (Intel Xeon).", "r²SCAN single point in our DFT code (135 atoms): 875 s on 16 vCPUs (AMD EPYC)."]}